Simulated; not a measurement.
{"material": "amorphous SiO₂/largely crystalline HfO₂ with an oxide layer of 75% Pa and 25% B", "family": "dipole layers between amorphous silica and largely crystalline hafnia", "design": {"dopant": "B", "codopant": "Pa", "share": 75}, "added_cations_1e14_per_cm2": {"B": 1.81, "Pa": 5.44}, "method": "Learned potentials made this structure. NEP89 quenched the two films, and PET-MAD relaxed them, and then, with every mass set to 25 u, melted the middle of the stack at 5000 K, held it at 3200 K for 4.5 ps, cooled it to 1400 K in 9 ps and then to 100 K, and relaxed it. r²SCAN at 500 eV (PAW, Γ point, dipole correction) then relaxed it for up to 12 steps, towards 0.12 eV/Å. Atoms tagged 0 stayed where the potentials put them, and those tagged 2 moved as one body. The undoped stacks' and crystalline oxides' values were calculated beforehand in the DFT code, with the same PAW files. A threshold shift is the vacuum step of a blank, which is the same stack with a layer of HfO₂, less this stack's.", "check_against_measurements": "This method missed its check: for six elements, differences between mean shifts were 0.32 V off, where 0.25 was allowed and predicting no change gives 0.44. That supports a large change's direction, and not its size. The other quantities are unchecked. No measured shift was compared for B. No measured shift was compared for Pa.", "limits": "There is no silicon channel, gate metal or fixed charge, and the layer was put at the interface by hand. The potentials have no explicit long-range electrostatics. PET-MAD's energies favour large dipoles more than r²SCAN's do, so it probably exaggerates differences between layers. The slab's free faces can set its gap. The melt's height is fixed by an assumed volume for each oxide, which the added thickness mostly repeats.", "note": "This is one small glass. Its step scatters from glass to glass by 0.6 to 1.2 V, depending on the layer, so only the mean of many is a prediction. A state's shares are as the DFT code divides it among the atoms, and another division would give other shares.", "zero_of_the_shifts": "The blank only adds HfO₂ to HfO₂, which should shift nothing, yet its vacuum step lies 0.26 ± 0.05 V from that of the stack with no layer, for an unknown cause. So the zero of these shifts is unsure by about that much, and those from the blank were mostly more negative than the measured ones. This layer's mean shift is negative from the blank and positive from the stack with no layer, so the calculation doesn't show which way it moves a threshold.", "threshold_shift_of_all_cells_V": {"mean": -0.244, "standard_error": 0.064, "cells": 126, "mean_from_the_stack_with_no_layer": 0.022}, "r2SCAN": {"vacuum_step_hafnia_less_silica_eV": -1.535, "slab_gap_eV": 3.138, "highest_filled_state_shares": {"Si": 0.01, "O": 0.94, "Hf": 0.02, "Pa": 0.03, "B": 0.01}, "lowest_empty_state_shares": {"Si": 0.0, "O": 0.1, "Hf": 0.01, "Pa": 0.89, "B": 0.0}, "threshold_shift_V": 0.684, "largest_force_left_eV_per_angstrom": 0.094, "dopants": {"B": {"effective_coordination_number": 2.91, "oxygen_bond_angstrom": 1.371, "share_of_its_oxygens_on_Si": 0.33, "share_of_its_oxygens_on_Hf": 0.17}, "Pa": {"effective_coordination_number": 5.33, "oxygen_bond_angstrom": 2.188, "share_of_its_oxygens_on_Si": 0.3, "share_of_its_oxygens_on_Hf": 0.43}}, "Si_O_Si_bridges": 42, "oxygens_on_one_Si": 12, "O_O_bonds": 0}, "structure_from_the_learned_potentials": {"cell_angstrom": [10.5, 10.5, 29.0], "elements": "Si O Si O O O O O O Si O O O O Si Si O Si O Si O O O O Si O Si Si O O Si O O Si Si Si O O O Si O Si O O O Si Si Si Si O O O O O O O O O O O Si Si O O Si O O Si O O O O O O O Hf Hf O O Hf O O O Hf O O Hf O Hf O O Hf O Hf O O Hf Hf O O Hf O O Hf O O O O Hf Hf Hf O O O O O Hf O Hf O O O O O O O O Hf Hf O O O Hf Hf Hf O O O O O O Hf Hf O O Pa Pa B O O O O O B Pa O Pa O Pa O O O O O O O O O Pa O", "tags": "00010100001101010001111001111001111101100101001000011001000111011110001111212111112121212121211111221211212122221112212222211211122122121222122211111111111111111111111111", "positions_angstrom": [[9.522, 5.212, 6.233], [1.116, 10.161, 7.444], [8.882, 2.516, 6.226], [1.809, 10.042, 11.849], [2.77, 6.05, 5.401], [8.945, 4.102, 14.476], [8.828, 3.955, 5.449], [6.67, 3.954, 8.799], [2.35, 8.626, 5.518], [1.227, 9.735, 5.854], [9.781, 9.44, 12.371], [10.132, 5.972, 18.313], [7.623, 1.512, 5.959], [4.442, 8.246, 9.95], [9.323, 7.994, 6.173], [3.59, 4.366, 8.922], [2.025, 3.406, 5.138], [4.542, 7.228, 8.684], [2.175, 1.933, 7.189], [2.769, 0.527, 11.012], [6.455, 9.853, 10.012], [0.784, 1.977, 9.297], [2.296, 2.052, 11.377], [5.944, 7.46, 7.865], [6.15, 8.318, 6.485], [4.324, 0.191, 11.261], [5.924, 7.548, 16.599], [9.961, 7.746, 9.307], [2.688, 0.286, 9.397], [8.635, 5.38, 7.601], [1.447, 2.0, 5.732], [8.539, 8.424, 9.708], [6.788, 2.116, 10.733], [5.202, 9.342, 10.9], [9.771, 5.125, 10.967], [1.402, 3.018, 10.412], [1.71, 0.561, 5.011], [4.443, 3.068, 9.442], [2.24, 4.225, 9.769], [3.375, 7.465, 5.969], [9.518, 6.581, 5.39], [8.146, 1.471, 11.511], [7.717, 8.217, 6.065], [4.409, 5.722, 9.251], [3.365, 7.484, 7.594], [2.111, 4.739, 6.114], [0.681, 8.896, 11.744], [8.258, 4.146, 8.576], [6.875, 0.624, 7.125], [3.033, 4.495, 7.41], [9.944, 7.774, 7.679], [1.234, 5.277, 13.936], [4.901, 3.638, 20.105], [5.924, 9.937, 6.578], [8.842, 2.826, 7.824], [8.809, 0.562, 10.322], [4.935, 7.755, 5.514], [0.576, 4.932, 6.613], [10.242, 9.147, 5.484], [0.55, 8.635, 10.131], [7.985, 9.931, 9.515], [5.998, 2.591, 9.36], [5.98, 1.523, 8.118], [7.088, 10.359, 15.852], [1.127, 6.885, 14.063], [0.438, 3.984, 11.349], [7.899, 8.666, 13.658], [1.67, 0.915, 8.341], [10.326, 1.927, 5.854], [8.086, 10.448, 7.971], [8.796, 4.21, 10.07], [1.128, 7.584, 12.575], [1.282, 3.884, 16.611], [3.292, 3.756, 18.204], [1.331, 4.674, 23.985], [1.279, 10.253, 18.597], [8.336, 6.119, 22.454], [2.999, 9.067, 17.961], [8.288, 1.164, 20.405], [10.145, 7.535, 19.775], [8.49, 6.368, 20.338], [1.294, 1.038, 20.333], [6.579, 2.284, 21.979], [10.015, 2.14, 19.874], [1.324, 2.231, 23.922], [4.507, 3.533, 15.809], [3.079, 3.527, 23.561], [1.33, 6.344, 20.278], [6.581, 3.534, 23.565], [4.726, 6.398, 20.3], [4.834, 9.925, 23.981], [3.131, 2.55, 19.897], [10.078, 7.526, 21.964], [3.046, 7.71, 19.81], [5.922, 8.64, 17.878], [1.354, 8.868, 20.067], [4.746, 10.429, 18.45], [3.118, 9.26, 15.75], [6.584, 10.253, 22.168], [8.336, 9.931, 23.979], [6.607, 2.341, 19.734], [3.084, 4.998, 22.169], [8.05, 4.986, 16.507], [6.465, 7.852, 19.907], [10.08, 10.253, 22.157], [10.363, 1.686, 15.302], [3.078, 2.276, 21.973], [6.557, 0.853, 18.357], [4.834, 0.868, 22.459], [10.084, 8.78, 23.547], [1.331, 0.865, 22.446], [10.072, 2.28, 21.967], [1.481, 0.163, 16.257], [1.16, 3.52, 19.637], [8.183, 8.792, 19.399], [8.332, 2.238, 23.931], [4.834, 6.116, 22.458], [9.158, 5.742, 12.298], [3.085, 8.779, 23.551], [6.594, 7.532, 21.972], [3.087, 7.525, 21.969], [3.086, 10.249, 22.161], [4.828, 4.677, 23.989], [2.151, 7.706, 15.014], [4.785, 1.14, 20.226], [1.333, 7.483, 23.917], [8.538, 3.502, 19.524], [1.46, 4.978, 18.292], [8.237, 5.152, 18.483], [8.343, 7.488, 23.929], [6.583, 5.004, 22.175], [6.582, 5.387, 14.17], [8.332, 0.872, 22.453], [1.333, 6.111, 22.45], [4.85, 5.13, 18.583], [4.826, 2.234, 23.935], [10.098, 0.916, 18.275], [4.839, 7.484, 23.927], [8.333, 4.682, 23.986], [10.082, 4.998, 22.165], [6.631, 6.265, 18.747], [6.589, 8.781, 23.557], [10.079, 3.528, 23.557], [1.334, 9.925, 23.972], [6.365, 2.057, 14.415], [6.67, 3.606, 15.569], [2.859, 2.411, 16.202], [8.523, 9.565, 12.869], [7.526, 7.609, 16.23], [10.334, 8.77, 18.077], [7.719, 0.207, 12.576], [4.728, 8.968, 20.017], [9.748, 9.965, 15.743], [0.183, 0.452, 15.73], [8.304, 6.388, 14.301], [9.156, 2.345, 12.357], [5.866, 10.109, 14.127], [3.784, 10.21, 14.125], [8.409, 9.671, 17.342], [10.221, 6.266, 9.898], [5.027, 8.383, 15.498], [10.147, 7.123, 14.754], [5.247, 6.098, 16.745], [5.591, 8.82, 12.365], [2.162, 2.541, 14.241], [6.425, 3.715, 18.082], [4.292, 0.481, 16.488], [2.916, 1.172, 18.427], [0.2, 3.327, 13.886], [3.026, 6.283, 18.345]]}, "structure_after_r2SCAN": {"cell_angstrom": [10.5, 10.5, 29.0], "elements": "Si O Si O O O O O O Si O O O O Si Si O Si O Si O O O O Si O Si Si O O Si O O Si Si Si O O O Si O Si O O O Si Si Si Si O O O O O O O O O O O Si Si O O Si O O Si O O O O O O O Hf Hf O O Hf O O O Hf O O Hf O Hf O O Hf O Hf O O Hf Hf O O Hf O O Hf O O O O Hf Hf Hf O O O O O Hf O Hf O O O O O O O O Hf Hf O O O Hf Hf Hf O O O O O O Hf Hf O O Pa Pa B O O O O O B Pa O Pa O Pa O O O O O O O O O Pa O", "tags": "00010100001101010001111001111001111101100101001000011001000111011110001111212111112121212121211111221211212122221112212222211211122122121222122211111111111111111111111111", "positions_angstrom": [[9.522, 5.212, 6.233], [1.116, 10.161, 7.444], [8.882, 2.516, 6.226], [1.756, 10.04, 11.826], [2.77, 6.05, 5.401], [8.794, 4.034, 14.377], [8.828, 3.955, 5.449], [6.67, 3.954, 8.799], [2.35, 8.626, 5.518], [1.227, 9.735, 5.854], [9.738, 9.488, 12.382], [9.82, 5.699, 18.052], [7.623, 1.512, 5.959], [4.376, 8.256, 9.924], [9.323, 7.994, 6.173], [3.581, 4.375, 8.921], [2.025, 3.406, 5.138], [4.542, 7.228, 8.684], [2.175, 1.933, 7.189], [2.745, 0.519, 11.011], [6.409, 9.837, 9.963], [0.774, 1.967, 9.291], [2.292, 2.049, 11.36], [5.944, 7.46, 7.865], [6.15, 8.318, 6.485], [4.308, 0.19, 11.273], [5.682, 7.408, 16.36], [9.926, 7.738, 9.295], [2.693, 0.287, 9.396], [8.635, 5.38, 7.601], [1.447, 2.0, 5.732], [8.479, 8.373, 9.689], [6.734, 2.089, 10.725], [5.157, 9.332, 10.85], [9.78, 5.114, 10.935], [1.401, 3.012, 10.394], [1.71, 0.561, 5.011], [4.427, 3.071, 9.425], [2.229, 4.232, 9.771], [3.375, 7.465, 5.969], [9.518, 6.581, 5.39], [8.065, 1.406, 11.487], [7.717, 8.217, 6.065], [4.408, 5.725, 9.256], [3.365, 7.484, 7.594], [2.111, 4.739, 6.114], [0.601, 8.92, 11.703], [8.258, 4.146, 8.576], [6.875, 0.624, 7.125], [3.033, 4.495, 7.41], [9.944, 7.774, 7.679], [1.097, 5.174, 13.754], [4.614, 3.359, 19.763], [5.924, 9.937, 6.578], [8.842, 2.826, 7.824], [8.764, 0.504, 10.326], [4.935, 7.755, 5.514], [0.576, 4.932, 6.613], [10.242, 9.147, 5.484], [0.475, 8.687, 10.094], [7.948, 9.889, 9.491], [5.978, 2.597, 9.342], [5.98, 1.523, 8.118], [6.869, 10.236, 15.71], [0.959, 6.767, 13.907], [0.411, 3.944, 11.331], [7.826, 8.517, 13.501], [1.67, 0.915, 8.341], [10.326, 1.927, 5.854], [8.086, 10.448, 7.971], [8.79, 4.207, 10.065], [0.999, 7.55, 12.466], [0.951, 3.627, 16.317], [2.939, 3.483, 17.942], [1.003, 4.368, 23.718], [0.975, 9.956, 18.348], [8.008, 5.813, 22.188], [2.74, 8.83, 17.737], [7.982, 0.881, 20.145], [9.825, 7.255, 19.519], [8.192, 6.034, 20.073], [0.957, 0.733, 20.065], [6.251, 1.978, 21.712], [9.704, 1.859, 19.624], [0.996, 1.925, 23.655], [4.283, 3.381, 15.701], [2.751, 3.221, 23.294], [1.026, 6.036, 20.002], [6.253, 3.228, 23.298], [4.375, 6.088, 20.015], [4.506, 9.619, 23.714], [2.814, 2.289, 19.651], [9.75, 7.22, 21.697], [2.737, 7.408, 19.553], [5.641, 8.416, 17.692], [1.058, 8.57, 19.816], [4.441, 10.168, 18.282], [2.927, 9.083, 15.542], [6.256, 9.948, 21.901], [8.008, 9.625, 23.712], [6.33, 2.086, 19.472], [2.756, 4.692, 21.902], [7.722, 4.953, 16.255], [6.149, 7.572, 19.668], [9.752, 9.947, 21.891], [10.254, 1.445, 14.983], [2.75, 1.97, 21.707], [6.278, 0.557, 18.185], [4.506, 0.562, 22.192], [9.756, 8.474, 23.28], [1.003, 0.559, 22.18], [9.744, 1.974, 21.701], [1.256, -0.083, 16.048], [0.827, 3.23, 19.364], [7.903, 8.469, 19.216], [8.004, 1.932, 23.664], [4.506, 5.81, 22.191], [9.12, 5.717, 12.253], [2.757, 8.473, 23.285], [6.266, 7.226, 21.706], [2.759, 7.219, 21.702], [2.758, 9.944, 21.894], [4.5, 4.371, 23.722], [2.022, 7.512, 14.86], [4.451, 0.874, 19.991], [1.005, 7.177, 23.65], [8.228, 3.201, 19.224], [1.126, 4.708, 18.024], [7.921, 4.902, 18.243], [8.015, 7.182, 23.663], [6.255, 4.698, 21.909], [6.407, 5.268, 13.968], [8.004, 0.566, 22.186], [1.005, 5.805, 22.184], [4.527, 4.876, 18.25], [4.498, 1.928, 23.668], [9.763, 0.63, 18.013], [4.511, 7.178, 23.661], [8.005, 4.376, 23.719], [9.754, 4.692, 21.898], [6.293, 5.97, 18.538], [6.261, 8.475, 23.29], [9.751, 3.222, 23.29], [1.006, 9.619, 23.705], [6.039, 1.888, 14.181], [6.342, 3.579, 15.311], [2.632, 2.151, 16.036], [8.446, 9.496, 12.827], [7.294, 7.524, 16.06], [10.023, 8.507, 17.857], [7.626, 0.152, 12.563], [4.408, 8.679, 19.818], [9.485, 9.81, 15.609], [-0.03, 0.228, 15.505], [8.154, 6.308, 14.178], [9.082, 2.307, 12.296], [5.649, 10.165, 13.993], [3.559, 10.153, 13.991], [8.124, 9.519, 17.196], [10.238, 6.268, 9.89], [4.838, 8.299, 15.272], [10.008, 6.992, 14.657], [5.008, 5.952, 16.468], [5.525, 8.792, 12.309], [2.037, 2.436, 14.13], [6.184, 3.475, 17.74], [4.09, 0.326, 16.328], [2.595, 0.92, 18.191], [0.046, 3.245, 13.797], [2.704, 6.007, 18.038]]}, "run_times": ["melt and quench of 2 cells with the learned potential PET-MAD, 64 runs (170 atoms): 2,174 to 5,826 s each on 4 vCPUs (AMD EPYC, Intel Xeon).", "r²SCAN relaxation, 128 runs (170 atoms): 224 to 2,794 s each on 16 vCPUs (AMD EPYC, Intel Xeon).", "HSE06 single point, 4 runs (170 atoms): 547 to 1,471 s each on 16 vCPUs (AMD EPYC, Intel Xeon)."]}